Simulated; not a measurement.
{"series": "Loss of NMe2 from MCl2(NMe2)2 as a radical, in the gas", "what_changes": "the central atom, M", "about": "These values are gathered from the members' own records, and the series may have further members that aren't given here. A pair of members is compared in the methods that have both. The methods disagree on it if two put it in opposite orders, each by more than any stated margin, and it's otherwise too close to tell if one is within that margin. Signs are counted likewise. A percentage is null where the mean size is within the margin. Agreement between methods doesn't show that they're right.", "quantities": [{"quantity": "the reaction's enthalpy at 298 K, in kJ/mol", "methods_and_checks": [{"for": ["TiCl2(NMe2)2", "ZrCl2(NMe2)2", "HfCl2(NMe2)2"], "about": "Single points, in Gaussian bases, on PBE0-D3(BJ) structures, with shared vibrational and spin–orbit terms. CCSD(T) is in a triple-zeta basis, with MP2's correction to quadruple zeta. A member may never have been made. The check that follows covers only the members that are marked as within it. On 30 measured transition metals' bond enthalpies (nearly all to F, Cl or methyl, and none of them to Zr or Hf), ωB97M-V is off by a mean of 18 kJ/mol (4.8%), and passes the marks that were set beforehand."}, {"for": ["SiCl2(NMe2)2", "GeCl2(NMe2)2", "SnCl2(NMe2)2"], "about": "Single points, in Gaussian bases, on PBE0-D3(BJ) structures, with shared vibrational and spin–orbit terms. CCSD(T) is in a triple-zeta basis, with MP2's correction to quadruple zeta. A member may never have been made. The check that follows covers only the members that are marked as within it. On 36 measured main-group bond enthalpies (nearly all to H, halogens or alkyls, and none of them to Ga or In), ωB97M-V is off by a mean of 10 kJ/mol (3.1%), and passes the marks that were set beforehand."}], "members": [{"member": "TiCl2(NMe2)2", "note": "ωB97M-V's reaction energy is 40 kJ/mol below CCSD(T)'s 342 (both electronic), so the main value is unsure.", "ωB97M-V": 290.4, "PBE0-D3(BJ)": 296.0, "r²SCAN-D4": 311.8, "ωB97M(2)": 323.9, "CCSD(T)": 330.7}, {"member": "ZrCl2(NMe2)2", "ωB97M-V": 369.0, "PBE0-D3(BJ)": 359.2, "r²SCAN-D4": 350.8, "ωB97M(2)": 376.9, "CCSD(T)": 377.7}, {"member": "HfCl2(NMe2)2", "ωB97M-V": 396.1, "PBE0-D3(BJ)": 382.5, "r²SCAN-D4": 374.1, "ωB97M(2)": 404.7, "CCSD(T)": 404.7}, {"member": "SiCl2(NMe2)2", "ωB97M-V": 414.8, "PBE0-D3(BJ)": 386.7, "r²SCAN-D4": 369.7, "ωB97M(2)": 418.4, "CCSD(T)": 414.9}, {"member": "GeCl2(NMe2)2", "ωB97M-V": 293.4, "PBE0-D3(BJ)": 274.5, "r²SCAN-D4": 253.1, "ωB97M(2)": 308.5, "CCSD(T)": 310.8}, {"member": "SnCl2(NMe2)2", "ωB97M-V": 216.8, "PBE0-D3(BJ)": 196.7, "r²SCAN-D4": 174.0, "ωB97M(2)": 231.5, "CCSD(T)": 227.2}], "agreement": {"margin": 4.0, "all methods": {"on_each_member's_sign": {"agree": 6, "disagree": 0}, "on_each_pair's_order": {"agree": 13, "disagree": 1, "too_close_to_tell": 1}}, "PBE0-D3(BJ) against ωB97M-V": {"on_each_member's_sign": {"agree": 6, "disagree": 0}, "on_each_pair's_order": {"agree": 14, "disagree": 0, "too_close_to_tell": 1}, "mean_difference": -14.2, "mean_absolute_difference_as_percent_of_the_mean_size": 4.9, "mean_absolute_difference_in_changes_between_members_as_percent_of_their_mean_size": 14.8}, "r²SCAN-D4 against ωB97M-V": {"on_each_member's_sign": {"agree": 6, "disagree": 0}, "on_each_pair's_order": {"agree": 13, "disagree": 1, "too_close_to_tell": 1}, "mean_difference": -24.5, "mean_absolute_difference_as_percent_of_the_mean_size": 9.6, "mean_absolute_difference_in_changes_between_members_as_percent_of_their_mean_size": 30.7}, "ωB97M(2) against ωB97M-V": {"on_each_member's_sign": {"agree": 6, "disagree": 0}, "on_each_pair's_order": {"agree": 14, "disagree": 0, "too_close_to_tell": 1}, "mean_difference": 13.9, "mean_absolute_difference_as_percent_of_the_mean_size": 4.2, "mean_absolute_difference_in_changes_between_members_as_percent_of_their_mean_size": 12.8}, "CCSD(T) against ωB97M-V": {"on_each_member's_sign": {"agree": 6, "disagree": 0}, "on_each_pair's_order": {"agree": 14, "disagree": 0, "too_close_to_tell": 1}, "mean_difference": 14.2, "mean_absolute_difference_as_percent_of_the_mean_size": 4.3, "mean_absolute_difference_in_changes_between_members_as_percent_of_their_mean_size": 16.6}}}, {"quantity": "the length of the bond that breaks, in Å", "methods_and_checks": ["Relaxed in PBE0-D3(BJ), in the DFT code. On 33 measured gas-phase bond lengths, PBE0-D3(BJ) is off by a mean of 0.009 Å (0.5%), and passes the marks that were set beforehand."], "members": [{"member": "TiCl2(NMe2)2", "PBE0-D3(BJ)": 1.851}, {"member": "ZrCl2(NMe2)2", "PBE0-D3(BJ)": 1.999}, {"member": "HfCl2(NMe2)2", "PBE0-D3(BJ)": 1.991}, {"member": "SiCl2(NMe2)2", "PBE0-D3(BJ)": 1.693}, {"member": "GeCl2(NMe2)2", "PBE0-D3(BJ)": 1.802}, {"member": "SnCl2(NMe2)2", "PBE0-D3(BJ)": 1.998}]}]}